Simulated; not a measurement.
{"subject": "Diffusion of Cu in place of Si, with one Si vacancy, along the Σ5 (310)[001] symmetric tilt boundary of NiSi2 (fluorite)", "series": ["Vacancies, alone or with a guest, diffusing along the Σ5 (310)[001] symmetric tilt boundary of NiSi2 (fluorite), in which the moving element changes", "Diffusion of Cu in place of Si, with one Si vacancy, along grain boundaries of NiSi2 (fluorite), in which the boundary changes"], "method": "Plane-wave PAW r²SCAN, at a cutoff of 480 eV, with no spin–orbit coupling, zero-point energy, tunnelling or entropy. The periodic cell has 168 sites and one defect, 10.1 Å from its images. Its size is fixed, as are the atoms at its second boundary, 12.3 Å away. The perfect crystal's cell has 96 sites, and meshes that are about as dense. The perfect crystal's lowest form was also relaxed in r²SCAN in a cell of 324 sites. That changes its lowest energy by -0.11 eV in r²SCAN, and the segregation energies count from there. PBEsol and RPBE take r²SCAN's change. The perfect crystal's barriers are still the smaller cell's. A learned potential proposed the defect's forms and the hops between them, some of several atoms at once, within about 4.5 Å of the boundary. An optimiser of ours then relaxed on r²SCAN's forces the forms that might be lowest, and the forms and saddles of the lowest routes, aiming at 0.03 eV/Å, on 4 k-points and with a Gaussian smearing of 0.25 eV. Those runs had no spin. It passed by those of the host's hops that the potential, corrected by the case's DFT results, put about 0.3 eV or more under their route's top. For some lesser hop it found only a path that stays under the route's top, and no saddle. Hops in which atoms pass from site to site in a ring round the cell, or that take an antisite about half its width from the rest of the defect, were left out. Each relaxed hop was traced from end to end, in steps that move no atom by more than about 1 Å, so a short one may have no points but its ends and its top. No frequencies were calculated. Each energy is a single point on 28 k-points, with a search for lower electronic states, extrapolated from a smearing of 0.15 eV. There the program solves a few k-points and interpolates to the rest, and the search's trials take a coarser mesh. The other methods are such single points on r²SCAN's deciding structures, on 28 k-points, scaled to their own volume of NiSi2: PBEsol (360 eV, lengths × 1.0007) and RPBE (360 eV, lengths × 1.0174). Lengths, charges and moments are r²SCAN's. A route is a chain of hops that carries Cu on without end, at least partly along the named direction, and its migration barrier is its highest point over that defect's lowest form. A guest and its vacancy or extra atom travel together, within about half the cell's width, so routes on which they part are left out. Of the host's atoms only Si was sent from site to site, so forms and routes with antisites weren't sought, though any that turned up count. They could raise or lower the barrier. Each migration barrier counts from the lowest state in its own cell, so where the boundary binds the mover it can have a higher one than the crystal and still carry more.", "known_errors": "In random cases without a gap, a second search, twice as hard and on another potential, changed the easiest direction's value by 0.03 eV on average (2% of the mean value), and by over 0.1 eV in 4 of 32, and the other direction's by 0.02 eV on average (1% of the mean value), and by over 0.1 eV in 3 of 32. In tests, mostly of metals' grain boundaries, a new search in a cell of about twice the area changed the easiest direction's value by 0.15 eV on average (8% of the mean value), and by over 0.1 eV in 7 of 12, and the other direction's by 0.13 eV on average (6% of the mean value), and by over 0.1 eV in 3 of 11. One ordered boundary or interface at 0 K isn't a real one, which is more disordered and has many routes. ", "lab_check": "Too few measurements could be compared to pass or fail our migration barriers in conducting compounds. The mean error of r²SCAN was 1.56 eV for 3 loosely measured activation energies of guests in films of TiN (205% of their size, with all of ours too high). Such measurements disagree widely, and a film may have open gaps between its grains.", "clean_boundary": {"method": "r²SCAN", "crystal": "fluorite", "sigma": 5, "disorientation_deg": 36.87, "energy_J_m2": 0.841, "excess_volume_A": 0.36, "roomiest_hole_radius_A": 2.58, "roomiest_hole_radius_in_the_bulk_A": 2.33, "repeat_in_coincidence_cells": 1, "found_by": "A search of 4,698 trials on interatomic potentials, ranked by the learned PET-MAD, varied the grains' slide, the boundary's number of atoms and its repeat, at the crystal's composition. r²SCAN relaxed the lowest candidates, and this is the lowest of those that ended soundly, or the simplest that ties with it."}, "doubts": ["At the boundary a lone Si vacancy's lowest form has antisites in r²SCAN. Those weren't sought systematically beside the guest, so the pair may be only metastable, and its values don't compare with that vacancy's."], "in_the_perfect_crystal": [{"defect": "Cu in place of Si, with one Si vacancy", "searched": {"PET-MAD": {"starts": 109, "forms": 11, "paths": 34}, "r²SCAN": {"forms": 5, "paths": 2, "further_tops_looked_at": 5}}, "forms": [{"form": "A", "Cu": {"neighbours_A": {"Ni": [2.46, 2.46, 2.46, 2.46], "Si": [2.59, 2.6, 2.6, 2.61, 2.61, 2.61]}, "next_atom_beyond_those_A": 3.81, "Voronoi_volume_A3": 13.9, "from_the_nearest_Si_site_A": 0.0, "Bader_charge_e": 0.08}, "emptiest_Si_site_before_it_was_emptied": {"neighbours_A": {"Ni": [2.33, 2.33, 2.33, 2.33], "Si": [2.69, 2.69, 2.69, 2.69, 2.69, 2.69]}, "next_atom_beyond_those_A": 3.81, "Voronoi_volume_A3": 14.0}, "nearest_atom_to_that_site_now_A": 2.43, "Cu_to_that_A": 6.6, "over_the_lowest_form_eV": {"r²SCAN": 0.0}}, {"form": "B", "Cu": {"neighbours_A": {"Ni": [2.46, 2.46, 2.46, 2.47], "Si": [2.6, 2.6, 2.6, 2.62, 2.62, 2.62]}, "next_atom_beyond_those_A": 3.8, "Voronoi_volume_A3": 14.0, "from_the_nearest_Si_site_A": 0.01, "Bader_charge_e": 0.09}, "emptiest_Si_site_before_it_was_emptied": {"neighbours_A": {"Ni": [2.33, 2.33, 2.33, 2.33], "Si": [2.69, 2.69, 2.69, 2.69, 2.69, 2.69]}, "next_atom_beyond_those_A": 3.81, "Voronoi_volume_A3": 14.0}, "nearest_atom_to_that_site_now_A": 2.42, "Cu_to_that_A": 4.65, "over_the_lowest_form_eV": {"r²SCAN": 0.04}}, {"form": "C", "Cu": {"neighbours_A": {"Ni": [2.46, 2.46, 2.46, 2.46], "Si": [2.6, 2.6, 2.6, 2.61, 2.62, 2.62]}, "next_atom_beyond_those_A": 3.81, "Voronoi_volume_A3": 14.0, "from_the_nearest_Si_site_A": 0.01, "Bader_charge_e": 0.09}, "emptiest_Si_site_before_it_was_emptied": {"neighbours_A": {"Ni": [2.33, 2.33, 2.33, 2.33], "Si": [2.69, 2.69, 2.69, 2.69, 2.69, 2.69]}, "next_atom_beyond_those_A": 3.81, "Voronoi_volume_A3": 14.0}, "nearest_atom_to_that_site_now_A": 2.43, "Cu_to_that_A": 6.02, "over_the_lowest_form_eV": {"r²SCAN": 0.08}}, {"form": "D", "Cu": {"neighbours_A": {"Ni": [2.45, 2.45, 2.5, 2.5], "Si": [2.58, 2.58, 2.58, 2.58, 2.61]}, "next_atom_beyond_those_A": 3.78, "Voronoi_volume_A3": 15.3, "from_the_nearest_Si_site_A": 0.05, "Bader_charge_e": 0.08}, "emptiest_Si_site_before_it_was_emptied": {"neighbours_A": {"Ni": [2.33, 2.33, 2.33, 2.33], "Si": [2.69, 2.69, 2.69, 2.69, 2.69, 2.69]}, "next_atom_beyond_those_A": 3.81, "Voronoi_volume_A3": 14.0}, "nearest_atom_to_that_site_now_A": 2.43, "Cu_to_that_A": 2.74, "over_the_lowest_form_eV": {"r²SCAN": 0.66}}], "main_hops": [{"hop": 1, "between_forms": ["one that isn't listed", "D"], "atoms_that_move_A": [["Si", 2.54]], "Si_at_the_top": {"neighbours_A": {"Ni": [2.13, 2.19]}, "next_atom_beyond_those_A": 2.57, "Voronoi_volume_A3": 17.1, "Bader_charge_e": 0.57}, "top_over_the_lowest_form_eV": {"r²SCAN": 1.54}}, {"hop": 2, "between_forms": ["D", "D"], "atoms_that_move_A": [["Cu", 2.79]], "Cu_at_the_top": {"neighbours_A": {"Ni": [2.32, 2.32], "Si": [2.54, 2.54, 2.55, 2.55]}, "next_atom_beyond_those_A": 2.94, "Voronoi_volume_A3": 16.9, "Bader_charge_e": 0.17}, "top_over_its_two_ends_eV": {"r²SCAN": [0.99, 0.99]}, "top_over_the_lowest_form_eV": {"r²SCAN": 1.65}}], "lowest_route_in_any_direction": {"hops_in_a_repeat": 6, "repeat_A": 3.8, "highest_hop": 2, "migration_barrier_eV": {"r²SCAN": 1.65, "PBEsol": 1.57, "RPBE": 1.33}}}], "at_the_boundary": [{"defect": "Cu in place of Si, with one Si vacancy", "searched": {"PET-MAD": {"starts": 661, "forms": 405, "paths": 1664}, "r²SCAN": {"forms": 60, "paths": 21, "further_tops_looked_at": 66}}, "forms": [{"form": "A", "Cu": {"height_A": 1.8, "neighbours_A": {"Si": [2.4, 2.52, 2.53, 2.58, 2.59, 2.73], "Ni": [2.46, 2.49, 2.53]}, "next_atom_beyond_those_A": 3.72, "Voronoi_volume_A3": 15.1, "from_the_nearest_Si_site_A": 0.1, "Bader_charge_e": 0.05}, "emptiest_Si_site_before_it_was_emptied": {"height_A": 1.16, "neighbours_A": {"Ni": [2.29, 2.35, 2.35], "Si": [2.47, 2.52, 2.66, 2.71]}, "next_atom_beyond_those_A": 2.92, "Voronoi_volume_A3": 16.0}, "nearest_atom_to_that_site_now_A": 2.33, "Cu_to_that_A": 3.26, "host_atoms_well_off_their_sites": 1, "over_the_lowest_form_eV": {"r²SCAN": 0.0}}, {"form": "B", "Cu": {"height_A": 1.03, "neighbours_A": {"Si": [2.44, 2.51, 2.59, 2.67, 2.74, 2.75], "Ni": [2.44, 2.55, 2.57]}, "next_atom_beyond_those_A": 3.48, "Voronoi_volume_A3": 16.0, "from_the_nearest_Si_site_A": 0.23, "Bader_charge_e": 0.07}, "emptiest_Si_site_before_it_was_emptied": {"height_A": 1.82, "neighbours_A": {"Ni": [2.25, 2.34, 2.35], "Si": [2.48, 2.61, 2.64, 2.67, 2.74, 2.78]}, "next_atom_beyond_those_A": 3.3, "Voronoi_volume_A3": 14.9}, "nearest_atom_to_that_site_now_A": 2.19, "Cu_to_that_A": 3.17, "host_atoms_well_off_their_sites": 1, "over_the_lowest_form_eV": {"r²SCAN": 0.02}}, {"form": "C", "Cu": {"height_A": 1.01, "neighbours_A": {"Si": [2.46, 2.53, 2.6, 2.62, 2.78, 2.89, 3.17], "Ni": [2.5, 2.55, 2.6, 2.83]}, "next_atom_beyond_those_A": 3.61, "Voronoi_volume_A3": 15.7, "from_the_nearest_Si_site_A": 0.36, "Bader_charge_e": 0.12}, "emptiest_Si_site_before_it_was_emptied": {"height_A": 1.84, "neighbours_A": {"Ni": [2.33, 2.33, 2.34], "Si": [2.38, 2.61, 2.62, 2.69, 2.78]}, "next_atom_beyond_those_A": 3.02, "Voronoi_volume_A3": 15.1}, "nearest_atom_to_that_site_now_A": 2.33, "Cu_to_that_A": 4.07, "over_the_lowest_form_eV": {"r²SCAN": 0.08}}, {"form": "D", "Cu": {"height_A": 0.2, "neighbours_A": {"Si": [2.29, 2.35, 2.49, 2.52], "Ni": [2.35, 2.52, 2.58, 2.77]}, "next_atom_beyond_those_A": 3.44, "Voronoi_volume_A3": 14.7, "from_the_nearest_Si_site_A": 0.09, "Bader_charge_e": -0.07}, "emptiest_Si_site_before_it_was_emptied": {"height_A": 1.82, "neighbours_A": {"Ni": [2.25, 2.34, 2.35], "Si": [2.48, 2.61, 2.64, 2.67, 2.74, 2.78]}, "next_atom_beyond_those_A": 3.3, "Voronoi_volume_A3": 14.9}, "nearest_atom_to_that_site_now_A": 2.37, "Cu_to_that_A": 3.81, "host_atoms_well_off_their_sites": 1, "over_the_lowest_form_eV": {"r²SCAN": 0.28}}, {"form": "E", "Cu": {"height_A": 1.81, "neighbours_A": {"Ni": [2.45, 2.48, 2.49], "Si": [2.45, 2.49, 2.57, 2.58, 2.61, 2.71]}, "next_atom_beyond_those_A": 3.22, "Voronoi_volume_A3": 14.8, "from_the_nearest_Si_site_A": 0.05, "Bader_charge_e": 0.08}, "emptiest_Si_site_before_it_was_emptied": {"height_A": 0.2, "neighbours_A": {"Ni": [2.25, 2.37, 2.49, 2.56, 2.9], "Si": [2.37, 2.52, 2.63, 2.65]}, "next_atom_beyond_those_A": 3.51, "Voronoi_volume_A3": 14.0}, "nearest_atom_to_that_site_now_A": 2.05, "Cu_to_that_A": 3.89, "host_atoms_well_off_their_sites": 1, "over_the_lowest_form_eV": {"r²SCAN": 0.36}}, {"form": "F", "Cu": {"height_A": 1.79, "neighbours_A": {"Si": [2.41, 2.48, 2.58, 2.63, 2.63], "Ni": [2.43, 2.51, 2.55]}, "next_atom_beyond_those_A": 3.18, "Voronoi_volume_A3": 16.2, "from_the_nearest_Si_site_A": 0.08, "Bader_charge_e": 0.05}, "emptiest_Si_site_before_it_was_emptied": {"height_A": 1.84, "neighbours_A": {"Ni": [2.33, 2.33, 2.34], "Si": [2.38, 2.61, 2.62, 2.69, 2.78]}, "next_atom_beyond_those_A": 3.02, "Voronoi_volume_A3": 15.1}, "nearest_atom_to_that_site_now_A": 2.33, "Cu_to_that_A": 2.68, "host_atoms_well_off_their_sites": 1, "over_the_lowest_form_eV": {"r²SCAN": 0.52}}, {"form": "G", "Cu": {"height_A": 1.79, "neighbours_A": {"Si": [2.36, 2.55, 2.58, 2.64, 2.82], "Ni": [2.44, 2.49, 2.55]}, "next_atom_beyond_those_A": 3.17, "Voronoi_volume_A3": 16.4, "from_the_nearest_Si_site_A": 0.2, "Bader_charge_e": 0.04}, "emptiest_Si_site_before_it_was_emptied": {"height_A": 1.82, "neighbours_A": {"Ni": [2.25, 2.34, 2.35], "Si": [2.48, 2.61, 2.64, 2.67, 2.74, 2.78]}, "next_atom_beyond_those_A": 3.3, "Voronoi_volume_A3": 14.9}, "nearest_atom_to_that_site_now_A": 2.38, "Cu_to_that_A": 2.79, "host_atoms_well_off_their_sites": 1, "over_the_lowest_form_eV": {"r²SCAN": 0.58}}, {"form": "H", "Cu": {"height_A": 0.2, "neighbours_A": {"Si": [2.27, 2.39, 2.49, 2.49], "Ni": [2.36, 2.55, 2.66, 2.84]}, "next_atom_beyond_those_A": 3.47, "Voronoi_volume_A3": 15.1, "from_the_nearest_Si_site_A": 0.04, "Bader_charge_e": -0.08}, "emptiest_Si_site_before_it_was_emptied": {"height_A": 0.88, "neighbours_A": {"Ni": [2.35, 2.38, 2.38, 2.45], "Si": [2.37, 2.52, 2.75, 2.89, 3.02]}, "next_atom_beyond_those_A": 3.46, "Voronoi_volume_A3": 14.8}, "nearest_atom_to_that_site_now_A": 1.68, "Cu_to_that_A": 3.56, "host_atoms_well_off_their_sites": 2, "over_the_lowest_form_eV": {"r²SCAN": 0.62}}, {"form": "I", "Cu": {"height_A": 0.24, "neighbours_A": {"Si": [2.29, 2.43, 2.44, 2.48, 2.53], "Ni": [2.37, 2.47, 2.59, 2.75]}, "next_atom_beyond_those_A": 3.5, "Voronoi_volume_A3": 13.2, "from_the_nearest_Si_site_A": 0.08, "Bader_charge_e": -0.13}, "emptiest_Si_site_before_it_was_emptied": {"height_A": 2.48, "neighbours_A": {"Ni": [2.33, 2.41, 2.42, 2.43, 2.46], "Si": [2.62, 2.67, 2.73, 2.78, 2.83]}, "next_atom_beyond_those_A": 3.51, "Voronoi_volume_A3": 14.2}, "nearest_atom_to_that_site_now_A": 2.33, "Cu_to_that_A": 3.71, "host_atoms_well_off_their_sites": 3, "over_the_lowest_form_eV": {"r²SCAN": 0.93}}], "main_hops": [{"hop": 1, "between_forms": ["one that isn't listed", "one that isn't listed"], "atoms_that_move_A": [["Si", 2.4], ["Si", 2.19], ["Ni", 1.1]], "Si_at_the_top": {"height_A": 0.81, "neighbours_A": {"Ni": [2.18, 2.21], "Si": [2.54, 2.56, 2.61, 2.64], "Cu": [2.75]}, "next_atom_beyond_those_A": 3.23, "Voronoi_volume_A3": 15.9, "Bader_charge_e": 0.36}, "top_over_the_lowest_form_eV": {"r²SCAN": 1.21}}, {"hop": 2, "between_forms": ["one that isn't listed", "one that isn't listed"], "atoms_that_move_A": [["Si", 2.27], ["Si", 1.0], ["Si", 0.96]], "Si_at_the_top": {"height_A": 0.79, "neighbours_A": {"Ni": [2.18, 2.22], "Si": [2.51, 2.57, 2.66, 2.82], "Cu": [2.65]}, "next_atom_beyond_those_A": 3.32, "Voronoi_volume_A3": 16.1, "Bader_charge_e": 0.39}, "top_over_the_lowest_form_eV": {"r²SCAN": 1.24}}, {"hop": 3, "between_forms": ["E", "D"], "atoms_that_move_A": [["Cu", 3.83]], "Cu_at_the_top": {"height_A": 1.09, "neighbours_A": {"Si": [2.33, 2.33, 2.38, 2.43, 2.76], "Ni": [2.44, 2.5]}, "next_atom_beyond_those_A": 3.08, "Voronoi_volume_A3": 14.9, "Bader_charge_e": 0.0}, "top_over_its_two_ends_eV": {"r²SCAN": [0.89, 0.96]}, "top_over_the_lowest_form_eV": {"r²SCAN": 1.24}}, {"hop": 4, "between_forms": ["F", "G"], "atoms_that_move_A": [["Cu", 2.87]], "Cu_at_the_top": {"height_A": 2.41, "neighbours_A": {"Ni": [2.33, 2.36, 2.88, 2.94], "Si": [2.49, 2.52, 2.6, 2.67]}, "next_atom_beyond_those_A": 3.3, "Voronoi_volume_A3": 18.1, "Bader_charge_e": 0.15}, "top_over_its_two_ends_eV": {"r²SCAN": [0.76, 0.7]}, "top_over_the_lowest_form_eV": {"r²SCAN": 1.28}}, {"hop": 5, "between_forms": ["one that isn't listed", "D"], "atoms_that_move_A": [["Si", 2.47]], "Si_at_the_top": {"height_A": 1.55, "neighbours_A": {"Ni": [2.09, 2.13]}, "next_atom_beyond_those_A": 2.61, "Voronoi_volume_A3": 18.7, "Bader_charge_e": 0.77}, "top_over_the_lowest_form_eV": {"r²SCAN": 1.37}}, {"hop": 6, "between_forms": ["one that isn't listed", "one that isn't listed"], "atoms_that_move_A": [["Si", 2.45]], "Si_at_the_top": {"height_A": 1.65, "neighbours_A": {"Ni": [2.15, 2.24]}, "next_atom_beyond_those_A": 2.48, "Voronoi_volume_A3": 17.3, "Bader_charge_e": 0.5}, "top_over_the_lowest_form_eV": {"r²SCAN": 1.41}}, {"hop": 7, "between_forms": ["H", "I"], "atoms_that_move_A": [["Si", 2.33]], "Si_at_the_top": {"height_A": 1.49, "neighbours_A": {"Ni": [2.2, 2.21, 2.37], "Cu": [2.6], "Si": [2.61, 2.69]}, "next_atom_beyond_those_A": 3.03, "Voronoi_volume_A3": 16.0, "Bader_charge_e": 0.44}, "top_over_its_two_ends_eV": {"r²SCAN": [0.82, 0.51]}, "top_over_the_lowest_form_eV": {"r²SCAN": 1.44}}], "lowest_route_along_[001]": {"hops_in_a_repeat": 13, "repeat_A": {"[001]": 5.39, "[1-30]": 0.0}, "highest_hop": 4, "migration_barrier_eV": {"r²SCAN": 1.28, "PBEsol": 1.24, "RPBE": 1.12}}, "lowest_route_along_[1-30]": {"hops_in_a_repeat": 20, "repeat_A": {"[001]": 5.39, "[1-30]": 8.52}, "highest_hop": 7, "migration_barrier_eV": {"r²SCAN": 1.44, "PBEsol": 1.31, "RPBE": 1.32}}}], "result": {"in the perfect crystal": {"migration_barrier_eV": {"r²SCAN": 1.65, "PBEsol": 1.57, "RPBE": 1.33}}, "along [001]": {"migration_barrier_eV": {"r²SCAN": 1.28, "PBEsol": 1.24, "RPBE": 1.12}}, "along [1-30]": {"migration_barrier_eV": {"r²SCAN": 1.44, "PBEsol": 1.31, "RPBE": 1.32}}, "easiest_top_over_the_lowest_state_in_the_perfect_crystal_eV": {"r²SCAN": 2.19, "PBEsol": 1.95, "RPBE": 1.6}, "easiest_direction_less_the_perfect_crystal_eV": {"r²SCAN": -0.37, "PBEsol": -0.33, "RPBE": -0.2}, "with_the_segregation_energy_counted": {"about": "That difference plus the segregation energy is the change in the activation energy of the flux that this defect carries, while it's dilute and in equilibrium with the perfect crystal. A strongly bound one soon fills its sites, and then gains less. Another defect may carry more."}, "log10_rates": {"about": "The common logarithm of (kT/h) exp(−E/kT), per second, with that migration barrier as E. The prefactor is assumed, and entropies and correlation are left out, so it may be off by a few powers of ten. It's for a defect that is already there.", "at_100_C": {"easiest direction": {"r²SCAN": -4.4, "PBEsol": -3.9, "RPBE": -2.2, "spread": 2.2}, "perfect crystal": {"r²SCAN": -9.4, "PBEsol": -8.3, "RPBE": -5.1, "spread": 4.3}}, "at_400_C": {"easiest direction": {"r²SCAN": 3.6, "PBEsol": 3.9, "RPBE": 4.8, "spread": 1.2}, "perfect crystal": {"r²SCAN": 0.8, "PBEsol": 1.4, "RPBE": 3.2, "spread": 2.4}}}}, "structures": {"of": "Cu in place of Si, with one Si vacancy, at the boundary, relaxed in r²SCAN", "cell_A": [[5.3861, 8.5162, 0.0], [-5.3861, 8.5162, 0.0], [0.0, 0.0, 24.5604]], "boundary_at_z_A": 12.28, "symbols": "Ni Ni Ni Ni Ni Ni Ni Ni Ni Ni Si Si Si Si Si Si Si Si Si Si Si Si Si Si Si Si Ni Ni Ni Ni Ni Ni Ni Ni Ni Ni Ni Ni Ni Ni Ni Ni Ni Ni Ni Ni Ni Ni Ni Ni Ni Ni Ni Ni Ni Ni Ni Ni Ni Ni Ni Ni Ni Ni Ni Ni Ni Ni Ni Ni Ni Ni Si Si Si Si Si Si Si Si Si Si Si Si Si Si Si Si Si Si Si Si Si Si Si Si Si Si Si Si Si Si Si Si Si Si Si Si Si Si Si Si Si Si Si Si Si Si Si Si Si Si Si Si Si Si Si Si Si Si Si Si Si Si Si Si Si Si Si Si Si Si Si Si Si Si Si Si Si Si Si Si Si Si Si Si Si Si Si Si Si Si Si Si Si Si Cu", "lowest_form_A": [[2.83, 5.17, 0.98], [0.07, 2.16, 1.95], [5.24, 6.17, 22.59], [2.83, 0.36, 23.68], [1.24, 7.05, 24.38], [2.83, 13.69, 0.98], [0.07, 10.68, 1.95], [5.24, 14.68, 22.59], [2.83, 8.87, 23.68], [1.24, 15.56, 24.38], [1.49, 0.48, 1.1], [3.96, 0.62, 1.16], [1.39, 1.93, 22.72], [4.0, 2.03, 22.74], [3.91, 4.52, 23.6], [1.41, 4.79, 23.68], [4.14, 7.03, 24.36], [0.13, 2.95, 24.47], [1.49, 9.0, 1.1], [3.96, 9.14, 1.16], [1.39, 10.44, 22.72], [4.0, 10.54, 22.74], [3.91, 13.04, 23.6], [1.41, 13.3, 23.68], [4.14, 15.54, 24.36], [0.13, 11.46, 24.47], [2.79, 8.31, 3.02], [0.11, 5.71, 3.66], [2.79, 3.21, 4.52], [0.12, 0.62, 5.44], [2.8, 6.56, 6.28], [0.11, 4.03, 7.03], [2.82, 1.44, 7.92], [0.03, 7.45, 8.7], [2.91, 4.75, 9.54], [0.21, 2.38, 10.41], [2.92, 8.39, 11.39], [4.16, 1.46, 12.1], [2.63, 3.38, 13.3], [5.3, 6.25, 14.27], [2.5, 0.22, 15.22], [5.29, 2.75, 15.95], [2.6, 5.31, 16.77], [5.27, 7.89, 17.7], [2.62, 1.95, 18.52], [5.28, 4.48, 19.29], [2.56, 7.09, 20.19], [5.34, 1.12, 21.06], [2.6, 3.7, 21.84], [2.79, 16.83, 3.03], [0.1, 14.23, 3.65], [2.81, 11.72, 4.49], [0.13, 9.15, 5.42], [2.79, 15.06, 6.25], [0.14, 12.53, 6.99], [2.86, 9.96, 7.92], [0.11, 15.9, 8.76], [2.82, 13.33, 9.58], [0.21, 10.83, 10.32], [2.65, 16.63, 11.39], [5.06, 9.57, 12.57], [2.62, 11.95, 13.31], [5.17, 14.76, 14.34], [2.61, 8.74, 15.32], [5.29, 11.32, 15.98], [2.56, 13.82, 16.83], [5.24, 16.41, 17.7], [2.62, 10.48, 18.55], [5.3, 13.02, 19.28], [2.57, 15.6, 20.21], [5.34, 9.64, 21.05], [2.61, 12.22, 21.84], [1.44, 6.65, 2.04], [4.1, 6.66, 2.14], [4.1, 3.99, 2.64], [1.48, 4.0, 2.65], [1.43, 1.5, 3.7], [4.15, 1.51, 3.72], [1.43, 7.41, 4.6], [4.16, 7.43, 4.63], [1.46, 4.89, 5.36], [4.14, 4.88, 5.34], [4.14, 2.32, 6.21], [1.47, 2.33, 6.23], [4.16, 8.26, 7.13], [1.47, 8.29, 7.12], [4.18, 5.68, 7.92], [1.45, 5.72, 8.01], [1.48, 3.18, 8.72], [4.22, 3.12, 8.7], [1.46, 0.57, 9.6], [4.13, 0.6, 9.77], [3.99, 6.6, 10.47], [1.56, 4.16, 11.31], [4.05, 3.74, 11.39], [1.77, 1.7, 11.91], [5.36, 5.54, 12.19], [3.76, 7.91, 13.45], [3.95, 1.83, 14.32], [1.14, 1.88, 14.28], [1.26, 4.53, 14.89], [3.91, 4.48, 14.95], [3.94, 7.01, 15.94], [1.22, 7.04, 15.92], [3.92, 1.07, 16.82], [1.21, 1.09, 16.87], [3.94, 3.64, 17.59], [1.26, 3.65, 17.6], [1.25, 6.21, 18.44], [3.91, 6.19, 18.48], [1.25, 0.25, 19.37], [3.95, 0.25, 19.39], [1.26, 2.84, 20.18], [3.97, 2.81, 20.19], [3.93, 5.37, 20.97], [1.24, 5.36, 20.99], [3.96, 7.94, 21.87], [1.3, 7.91, 22.08], [1.44, 15.16, 2.03], [4.1, 15.17, 2.14], [4.11, 12.51, 2.63], [1.48, 12.51, 2.64], [1.44, 10.02, 3.68], [4.16, 10.01, 3.72], [1.42, 15.92, 4.59], [4.17, 15.95, 4.62], [1.47, 13.38, 5.31], [4.15, 13.39, 5.34], [4.15, 10.85, 6.22], [1.51, 10.83, 6.21], [4.13, 16.8, 7.08], [1.47, 16.77, 7.1], [4.16, 14.21, 7.94], [1.46, 14.2, 7.93], [1.49, 11.66, 8.71], [4.2, 11.67, 8.78], [1.52, 8.99, 9.67], [4.22, 9.16, 9.75], [4.12, 15.09, 10.43], [1.44, 15.0, 10.46], [1.56, 12.43, 11.34], [4.1, 12.37, 11.5], [1.27, 9.88, 12.09], [5.42, 14.26, 12.23], [3.88, 16.47, 13.37], [1.24, 16.45, 13.34], [3.93, 10.39, 14.33], [1.32, 10.37, 14.38], [1.27, 12.99, 14.96], [3.88, 13.0, 15.0], [3.88, 15.55, 15.98], [1.21, 15.52, 15.97], [3.97, 9.62, 16.87], [1.23, 9.57, 16.9], [3.94, 12.17, 17.62], [1.24, 12.13, 17.62], [1.24, 14.71, 18.51], [3.9, 14.71, 18.49], [1.24, 8.77, 19.37], [3.95, 8.77, 19.39], [1.25, 11.35, 20.2], [3.98, 11.34, 20.19], [3.94, 13.88, 20.97], [1.24, 13.87, 20.99], [3.96, 16.46, 21.88], [1.3, 16.43, 22.09], [1.47, 6.54, 10.48]], "top_of_the_easiest_route_A": [[2.83, 5.17, 0.98], [0.07, 2.16, 1.95], [5.24, 6.17, 22.59], [2.83, 0.36, 23.68], [1.24, 7.05, 24.38], [2.83, 13.69, 0.98], [0.07, 10.68, 1.95], [5.24, 14.68, 22.59], [2.83, 8.87, 23.68], [1.24, 15.56, 24.38], [1.49, 0.48, 1.1], [3.96, 0.62, 1.16], [1.39, 1.93, 22.72], [4.0, 2.03, 22.74], [3.91, 4.52, 23.6], [1.41, 4.79, 23.68], [4.14, 7.03, 24.36], [0.13, 2.95, 24.47], [1.49, 9.0, 1.1], [3.96, 9.14, 1.16], [1.39, 10.44, 22.72], [4.0, 10.54, 22.74], [3.91, 13.04, 23.6], [1.41, 13.3, 23.68], [4.14, 15.54, 24.36], [0.13, 11.46, 24.47], [2.79, 8.3, 3.01], [0.1, 5.69, 3.65], [2.8, 3.18, 4.49], [0.13, 0.59, 5.44], [2.8, 6.54, 6.24], [0.15, 3.99, 6.99], [2.82, 1.37, 7.93], [0.13, 7.41, 8.77], [2.88, 4.61, 9.49], [0.15, 2.28, 10.39], [2.76, 8.56, 11.55], [4.09, 1.55, 12.07], [2.63, 3.38, 13.31], [5.31, 6.27, 14.26], [2.53, 0.23, 15.22], [5.26, 2.77, 16.0], [2.59, 5.35, 16.76], [5.27, 7.92, 17.69], [2.58, 1.97, 18.53], [5.28, 4.52, 19.28], [2.57, 7.1, 20.19], [5.33, 1.14, 21.04], [2.61, 3.7, 21.84], [2.79, 16.81, 3.02], [0.11, 14.22, 3.65], [2.82, 11.7, 4.47], [0.12, 9.11, 5.42], [2.81, 15.04, 6.28], [0.12, 12.49, 6.94], [2.84, 9.97, 7.88], [0.05, 15.87, 8.76], [2.79, 13.35, 9.45], [0.22, 10.83, 10.3], [2.66, 16.67, 11.37], [5.04, 9.65, 12.61], [2.38, 12.06, 13.47], [5.3, 14.88, 14.18], [2.59, 8.76, 15.28], [5.26, 11.37, 15.94], [2.59, 13.87, 16.84], [5.25, 16.42, 17.69], [2.61, 10.49, 18.55], [5.3, 13.03, 19.29], [2.57, 15.63, 20.22], [5.34, 9.65, 21.05], [2.61, 12.23, 21.84], [1.44, 6.64, 2.03], [4.11, 6.65, 2.14], [4.11, 3.99, 2.64], [1.48, 3.98, 2.65], [1.43, 1.48, 3.69], [4.16, 1.48, 3.71], [1.43, 7.39, 4.58], [4.17, 7.42, 4.62], [1.47, 4.86, 5.33], [4.13, 4.86, 5.32], [4.13, 2.27, 6.2], [1.5, 2.28, 6.22], [4.14, 8.24, 7.11], [1.48, 8.26, 7.12], [4.14, 5.64, 7.93], [1.5, 5.67, 8.0], [1.44, 3.09, 8.72], [4.23, 3.07, 8.68], [1.41, 0.51, 9.61], [4.17, 0.56, 9.78], [1.62, 4.18, 11.29], [4.07, 3.84, 11.38], [1.76, 1.74, 11.88], [5.72, 5.31, 12.27], [3.89, 7.89, 13.44], [1.46, 7.88, 13.38], [3.94, 1.86, 14.32], [1.15, 1.9, 14.28], [1.27, 4.53, 14.88], [3.9, 4.5, 14.94], [3.96, 7.05, 15.94], [1.21, 7.04, 15.96], [3.9, 1.08, 16.84], [1.21, 1.13, 16.84], [3.91, 3.67, 17.61], [1.25, 3.67, 17.59], [1.25, 6.22, 18.47], [3.91, 6.22, 18.48], [1.24, 0.27, 19.37], [3.94, 0.27, 19.38], [1.25, 2.84, 20.2], [3.96, 2.83, 20.18], [3.93, 5.38, 20.97], [1.25, 5.36, 20.99], [3.96, 7.95, 21.87], [1.3, 7.92, 22.08], [1.44, 15.16, 2.03], [4.11, 15.16, 2.14], [4.11, 12.5, 2.62], [1.49, 12.5, 2.63], [1.43, 10.0, 3.68], [4.17, 9.99, 3.72], [1.44, 15.91, 4.6], [4.17, 15.93, 4.63], [1.48, 13.36, 5.32], [4.16, 13.36, 5.34], [4.16, 10.83, 6.2], [1.5, 10.81, 6.18], [4.18, 16.74, 7.12], [1.45, 16.73, 7.12], [4.24, 14.19, 7.95], [1.38, 14.18, 7.9], [1.48, 11.66, 8.66], [4.2, 11.66, 8.76], [1.55, 9.04, 9.64], [4.13, 9.06, 9.77], [4.07, 15.04, 10.43], [1.44, 14.98, 10.47], [1.81, 12.29, 11.22], [4.11, 11.78, 11.92], [1.04, 9.97, 12.16], [5.19, 13.88, 12.15], [3.86, 16.55, 13.34], [1.25, 16.48, 13.32], [3.86, 10.5, 14.3], [1.24, 10.4, 14.45], [1.19, 13.06, 15.12], [3.89, 13.1, 14.97], [3.93, 15.57, 15.92], [1.23, 15.55, 15.97], [3.96, 9.65, 16.85], [1.23, 9.6, 16.91], [3.93, 12.19, 17.63], [1.25, 12.17, 17.63], [1.25, 14.76, 18.5], [3.92, 14.74, 18.51], [1.24, 8.78, 19.37], [3.95, 8.78, 19.39], [1.25, 11.37, 20.2], [3.98, 11.35, 20.2], [3.93, 13.9, 20.97], [1.24, 13.88, 20.99], [3.97, 16.47, 21.88], [1.3, 16.43, 22.09], [2.82, 6.91, 9.87]]}, "run_times": ["search for forms and paths on the learned potential PET-MAD (167 atoms): 12,983 s on 16 vCPUs (AMD EPYC).", "r²SCAN relaxations of forms, paths and saddles in the DFT code, 22 runs (167 atoms): 11 to 383 s each on one H100.", "force constants on the learned potential PET-MAD, from which DFT's optimiser starts, 18 runs (167 atoms): 51 to 388 s each on 8 vCPUs (AMD EPYC, Intel Xeon).", "search for forms and paths on the learned potential PET-MAD, 18 runs (95 to 167 atoms): 4 to 3,023 s each on 8 vCPUs (AMD EPYC, Intel Xeon).", "r²SCAN single point, with a search for lower electronic states, in the DFT code, 18 runs (167 to 324 atoms): 33 to 56 s each on one H100.", "PBEsol stresses of the perfect crystal, for its lattice, in the DFT code (3 atoms): 6 s on 16 vCPUs (AMD EPYC).", "PBEsol single point, with a search for lower electronic states, in the DFT code, 6 runs (167 atoms): 20 to 31 s each on one H100.", "RPBE stresses of the perfect crystal, for its lattice, in the DFT code (3 atoms): 6 s on 16 vCPUs (AMD EPYC).", "RPBE single point, with a search for lower electronic states, in the DFT code, 6 runs (167 atoms): 20 to 23 s each on one H100.", "r²SCAN single point, with a search for lower electronic states, in the DFT code (168 atoms): 42 s on one H200.", "PBEsol single point, with a search for lower electronic states, in the DFT code (168 atoms): 24 s on one H200.", "RPBE single point, with a search for lower electronic states, in the DFT code (168 atoms): 18 s on one H200.", "r²SCAN relaxations of forms, paths and saddles in the DFT code, 9 runs (95 atoms): 88 to 507 s each on 8 vCPUs (AMD EPYC 9755, Intel Xeon, Intel Xeon Platinum 8488C).", "r²SCAN single point, with a search for lower electronic states, in the DFT code, 8 runs (95 to 96 atoms): 488 to 702 s each on 8 vCPUs (AMD EPYC, AMD EPYC 9755).", "PBEsol single point, with a search for lower electronic states, in the DFT code, 4 runs (95 to 96 atoms): 212 to 385 s each on 8 vCPUs (AMD EPYC).", "RPBE single point, with a search for lower electronic states, in the DFT code, 4 runs (95 to 96 atoms): 197 to 240 s each on 8 vCPUs (AMD EPYC, AMD EPYC 9755).", "r²SCAN relaxation (95 atoms): 60 s on 8 vCPUs (AMD EPYC 9755).", "r²SCAN relaxation (323 atoms): 14 s on one H100."]}